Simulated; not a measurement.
{"formula": "CsOsTaO6", "space_group": "Imma", "property": "a calculation that gave no result", "of": {"calculation": "magnetocrystalline anisotropy", "settings": {"functional": "r2SCAN", "self-consistent": false}}, "method": {"name": "magnetocrystalline anisotropy, for the crystal as relaxed in r²SCAN", "program": "dft"}, "notes": ["The remaining notes are on the crystal's structure and ground state.", "Without a U, r²SCAN can turn an insulating oxide or halide with moments into a metal.", "The magnetic orders were compared without spin–orbit coupling, which is strong on Os, and can change which is lowest.", "r²SCAN can give a metal moments that are too large, or that the real one lacks, and can choose the wrong order."], "caution": "The crystal's structure or ground state is in some doubt; see the notes after the results.", "structure": {"cell": {"a": 7.23, "b": 7.381, "c": 10.348}, "sites": [["Cs", "4e", 0, 0.25, 0.6247], ["Os", "4c", 0.25, 0.25, 0.25], ["Ta", "4a", 0, 0, 0], ["O", "4e", 0, 0.25, 0.3118], ["O", "4e", 0, 0.25, 0.9357], ["O", "16j", 0.1923, 0.0686, 0.1268]], "relaxed_in": "r²SCAN", "starting_structure": "a calculated one from the Alexandria database"}, "ground_state": {"method": "r²SCAN", "program": "dft", "energy_above_hull_meV_per_atom": 7, "magnetic_order": "ferromagnetic", "kind_of_order_is_decided_in_this_method": false}, "notes_on_the_results": {"notes": ["The anisotropy is not settled, since the spins' response to spin–orbit coupling could not be solved.", "The remaining notes are on the crystal's structure and ground state.", "The magnetic order is undecided, since the lowest states are too close to rank with confidence."]}, "run_times": {"this_calculation": ["r²SCAN single point with force-theorem magnetic anisotropy, stopped by an error (18 atoms, 5×5×5 k-mesh, spin-polarised): 74 s on 16 vCPUs (Intel Xeon)."]}}